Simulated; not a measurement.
{"formula": "RhAg2Zn5", "space_group": "I4/mmm", "property": "electric field gradients and quadrupole couplings", "method": {"name": "r²SCAN", "program": "dft", "known_error": "In our tests on 74 crystals, 83 quadrupole couplings of various elements lay typically 10% from the measured ones, and within 25% four times in five, though small ones can be far off."}, "notes": ["The gradients are for atoms at rest. Vzz is the tensor's principal value of largest size. A coupling is the size of eQVzz/h, for the isotope's tabulated quadrupole moment Q (Stone, IAEA, INDC(NDS)-0833, 2021). A site's number counts its element's sites in the structure's order."], "caution": "Some of these results are doubtful; see the notes after them.", "values": {"sites": {"Rh": {"Vzz_1e21_V_per_m2": -1.38, "asymmetry": 0.0}, "Ag": {"Vzz_1e21_V_per_m2": 3.33, "asymmetry": 0.0}, "Zn1": {"Vzz_1e21_V_per_m2": 4.93, "asymmetry": 0.0, "Vzz_axis": "along c", "isotope": "67Zn", "quadrupole_coupling_size_MHz": 14.5, "highest_NQR_line_MHz": 4.36}, "Zn2": {"Vzz_1e21_V_per_m2": 3.14, "asymmetry": 0.59, "Vzz_axis": "at right angles to c", "isotope": "67Zn", "quadrupole_coupling_size_MHz": 9.26, "highest_NQR_line_MHz": 2.62}}}, "structure": {"cell": {"a": 3.942, "c": 14.929}, "sites": [["Rh", "2a", 0, 0, 0], ["Ag", "4e", 0, 0, 0.2434], ["Zn", "2b", 0, 0, 0.5], ["Zn", "8g", 0, 0.5, 0.1177]], "relaxed_in": "r²SCAN", "starting_structure": "a calculated one from the Alexandria database"}, "ground_state": {"method": "r²SCAN", "program": "dft", "energy_above_hull_meV_per_atom": 25, "magnetic_order": "none"}, "notes_on_the_results": {"notes": ["At Rh and Ag, a coarser mesh of k-points may change the gradient by up to a quarter, or by 0.04 × 10²¹ V/m² where it is small."]}, "run_times": {"this_property": ["r²SCAN single point with electric field gradients (8 atoms, 3,456 k-points): 18 s on 16 vCPUs (AMD EPYC).", "r²SCAN single point with electric field gradients (8 atoms, 1,728 k-points): 40 s on 4 vCPUs (AMD EPYC).", "Together these used 7.5 vCPU-minutes."]}}